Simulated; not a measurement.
{"formula": "Y4C7", "space_group": "P2_1/c", "property": "point defect", "of": {"defect": "P on C's site", "site": ["C", "2a", 0, 0, 0]}, "method": {"name": "r²SCAN supercell at one k-point, searched from several starting structures in PBEsol, corrected for its size, and set against HSE06's band edges, with the energies of the states that are stable or nearly so from a larger supercell of 220 atoms", "program": "VASP 6.6.1, with our DFT code for the band edges and the permittivity, and pydefect 0.10.1 for the correction", "known_error": "Twenty donors' levels were 0.15 eV from measured ones on average, but the seven deeper than 0.1 eV were 0.4 off and the worst 1.4; formation energies were 0.5 eV off for Schottky and Frenkel pairs, nearly all in halides, and a like calculation of neutral oxygen vacancies was 0.8 eV off; those tests had no larger supercell and no host whose gap r²SCAN closes."}, "caution": "Some of these results are doubtful; see the notes after them.", "values": {"host_band_gap_eV": 0.3, "stable_charges": [1, 0], "transition_levels": [{"charges": "+1/0", "above_valence_band_eV": 0.3, "below_conduction_band_eV": 0.0, "kind": "shallow donor"}], "formation_energy_with_fermi_level_at_valence_band_top_eV": {"+1": -0.47, "0": -0.17}, "formation_energy_with_fermi_level_in_mid_gap_eV": -0.32, "growth_for_these_energies": {"favours_the_defect": "most", "chemical_potentials_from_elements_at_0_K_eV": {"P": -2.52, "C": 0.0}, "in_equilibrium_with": ["elemental C", "solid YP from the Materials Project"]}}, "structure": {"cell": {"a": 3.712, "b": 13.71, "c": 6.471, "beta": 104.61}, "sites": [["Y", "4e", 0.0542, 0.1632, 0.1605], ["Y", "4e", 0.3675, 0.0553, 0.7397], ["C", "2a", 0, 0, 0], ["C", "4e", 0.2667, 0.6049, 0.0495], ["C", "4e", 0.3805, 0.6964, 0.0472], ["C", "4e", 0.4674, 0.2162, 0.9237]], "relaxed_in": "r²SCAN", "starting_structure": "a calculated one from the Materials Project"}, "ground_state": {"method": "r²SCAN", "program": "our DFT code", "energy_above_hull_meV_per_atom": 0, "magnetic_order": "none"}, "notes_on_the_results": {"notes": ["Its formation energy is below zero at every Fermi level, so either the crystal takes up this defect in bulk, or a competing phase that would limit it isn't listed.", "Charges from +1 to −1 were calculated, in a supercell of 110 atoms whose images lie 11.0 Å apart. There, at one mean-value k-point, away from Γ, VASP relaxed 35 defect structures with PBEsol, and then, with r²SCAN, the best at each charge that the defect held. A relaxation stops, often at its first step in the second functional, once it is predicted to gain under 4 meV more in the first or 8 meV in the second, and that gain is counted. One that runs out of steps may have up to 50 meV left. The size correction (after Kumagai and Oba) uses a static permittivity of 25 to 53 by axis, from our DFT code's perturbation theory with r²SCAN. That functional gives this crystal next to no gap, so the permittivity is a rough one, from a coarse k-mesh that avoids the points of high symmetry. Each of three sites of C had its own search through the charges. The numbers here are for the site C1, on which the defect costs least in r²SCAN, to within 0.05 eV, at a charge of +1. Of the four sites that C has, only three were calculated.", "Aligned by the mean electrostatic potential, HSE06's valence-band top lies 0.24 eV below r²SCAN's, and its conduction-band bottom 0.01 eV above r²SCAN's, whose gap is 0.05 eV with the supercell's settings. Unless it is said below, a deep level stays put while those edges move, so its depth changes by that edge's shift.", "With r²SCAN, VASP also relaxed the states that are stable or nearly so in a larger supercell, of 220 atoms whose images lie 14.8 Å apart, and corrected them likewise. That changed their energies by −0.02 eV at +1. The results include those changes, while the structures and any other state's energy are the first cell's. Counting from the valence-band top, the first cell alone gave (+1/0) shallow, under 0.01 eV from the conduction-band bottom by a hydrogen-like model.", "The level (+1/0) is shallow: no deeper state of its electron was found by a search that began in PBEsol, and a hydrogen-like model with a calculated band mass of 0.24 free-electron masses binds it by under 0.01 eV.", "At a charge of +1, it has 6 Y at 2.68 to 2.79 Å, where C had 6 Y at 2.45 to 2.63 Å.", "At a charge of −1 the extra electrons spread widely from each of the search's usual starting structures that settled in PBEsol, whose conduction band lies too low. So three distorted starting structures were relaxed again at a k-point where that band lies 0.46 eV higher. None gave a settled structure with those electrons localised in the gap. A DX centre isn't ruled out.", "The levels on the other sites are only for information, and are from r²SCAN's energies in the first supercell, counted from HSE06's valence-band top. On C4 it costs 3.23 eV more in mid-gap, and has (+1/0) shallow, under 0.01 eV from the conduction-band bottom by a hydrogen-like model. On C3 it costs 4.42 eV more in mid-gap, and has (+1/−1) at 0.27 eV.", "With so narrow a gap in r²SCAN the bands are far from parabolic, so the band mass is rough, and so is a shallow level's depth. Only the nearest neighbours are listed, so longer bonds may be left out. An element's sites are numbered in the order in which the structure lists them.", "Another form of this crystal is 4 meV per atom lower, so this one may be unstable to a distortion that this supercell can't hold.", "The remaining notes are on the crystal's structure and ground state.", "The ground state's bands, in r²SCAN, touch or overlap only slightly, and that functional can close a real gap."]}, "run_times": {"this_property": ["Our DFT code, r²SCAN single point (22 atoms, 30 k-points): 10 s on 4 vCPUs (AMD EPYC).", "Our DFT code, r²SCAN single point (22 atoms, 120 k-points): 8 s on 16 vCPUs (AMD EPYC).", "Our DFT code, r²SCAN single point with band energies, 3 runs (22 atoms): from 8 s (72 k-points, bands at 4 k-points) to 21 s (80 k-points, bands at 149 k-points) on 16 vCPUs (AMD EPYC), summing to 39 s.", "Our DFT code, HSE06 single point with band energies, 2 runs (22 atoms, 56 k-points): 4.2 min (bands at 5 k-points) and 4.7 min (bands at 3 k-points) on 16 vCPUs (AMD EPYC).", "Our DFT code, r²SCAN DFPT permittivity and Born charges with their ground state (22 atoms, 24 k-points): 1.9 min on 16 vCPUs (AMD EPYC).", "Our DFT code, r²SCAN DFPT Γ-point phonons with their ground state (22 atoms, 24 k-points): 13 min on 16 vCPUs (AMD EPYC).", "pydefect, finite-size charge corrections, 34 runs: 2 to 4 s each on 4 vCPUs, summing to 94 s.", "Its runs, timed or not, include those on the perfect crystal, and any on an element, but not those behind its hull of competing phases."]}}